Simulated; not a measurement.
{"formula": "ErNbO4", "space_group": "C2/c", "property": "elastic stiffness", "method": {"name": "r²SCAN, from the stresses under strains of about 1% with the atoms relaxed, at 0 K", "program": "our DFT code", "known_error": "In our tests of r²SCAN on semiconductors and insulators without moments, the bulk modulus was typically 6% from the measured one (167 crystals), and the shear modulus 4%, mostly too high (57)."}, "notes": ["The constants are the independent ones, in Voigt's notation, with x along a and y in the plane of a and b.", "The first three moduli are a polycrystal's, as Hill's means of Reuss's and Voigt's bounds, and they give the sound speeds and the Debye temperature. The hydrostatic bulk modulus is a single crystal's, in the limit of zero pressure. The minimum conductivity is Cahill's estimate of what vibrations alone would carry in the same solid fully disordered, at high temperature, and isn't the crystal's.", "An elastically stable crystal can still have unstable vibrations.", "With 4f held in the core, any softening from those electrons' order or their response to a strain is left out. In our tests on 19 such crystals of trivalent lanthanides, eight of them elements, the bulk modulus was typically 4% from the measured one.", "The remaining notes are on the crystal's structure and ground state.", "Er is calculated as trivalent, with its 4f electrons held in the core, so their moment and levels are left out. Its PAW file is pslibrary's, regenerated with an added f projector that was set by agreement with VASP.", "The gap in r²SCAN is usually too narrow, but the 4f levels that are left out, above all Pr's and Tb's, can really lie inside a wide gap, and make the real one narrower still."], "values": {"bulk_modulus_GPa": 161, "shear_modulus_GPa": 66.3, "young_modulus_GPa": 175, "poisson_ratio": 0.32, "elastically_stable": true, "elastic_constants_GPa": {"C11": 250, "C12": 83.9, "C13": 169, "C22": 249, "C23": 90.9, "C33": 288, "C44": 56.8, "C55": 93.0, "C66": 58.7, "C15": 26.0, "C25": -4.2, "C35": -27.0, "C46": -1.3}, "density_g_per_cm3": 7.48, "hydrostatic_bulk_modulus_GPa": 159, "bulk_modulus_bounds_GPa": [159, 164], "shear_modulus_bounds_GPa": [61.3, 71.2], "universal_anisotropy_index": 0.84, "bulk_over_shear_modulus": 2.43, "young_moduli_along_x_y_z_GPa": [128, 214, 148], "linear_compressibilities_along_x_y_z_per_TPa": [2.2, 2.8, 1.29], "longitudinal_sound_speed_km_per_s": 5.78, "transverse_sound_speed_km_per_s": 2.98, "mean_sound_speed_km_per_s": 3.33, "debye_temperature_K": 434, "minimum_lattice_thermal_conductivity_W_per_m_K": 1.2}, "structure": {"cell": {"a": 7.037, "b": 10.872, "c": 5.067, "beta": 132.05}, "sites": [["Er", "4e", 0, 0.1282, 0.25], ["Nb", "4e", 0, 0.6092, 0.25], ["O", "8f", 0.1633, 0.2884, 0.6624], ["O", "8f", 0.2508, 0.0322, 0.7951]], "relaxed_in": "r²SCAN", "starting_structure": "a calculated one from the Materials Project"}, "ground_state": {"method": "r²SCAN", "program": "our DFT code", "energy_above_hull_meV_per_atom": 0, "magnetic_order_without_4f_moments": "none"}, "run_times": {"this_property": ["Our DFT code, r²SCAN relaxation in a fixed cell for the elastic constants, 9 runs (12 atoms, 128 k-points): from 8 s to 20 s (both of those: 5 steps) on 16 vCPUs (Intel Xeon), summing to 1.8 min."]}}